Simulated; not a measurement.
{"formula": "GaAl3N4", "space_group": "Pm", "property": "point defect", "of": {"defect": "Mg on Al's site", "site": ["Al", "1a", 0.4985, 0, 0.3346]}, "method": {"name": "r²SCAN supercell at one k-point, searched from several starting structures in PBEsol, corrected for its size, and set against HSE06's band edges", "program": "VASP 6.6.1, with our DFT code for the band edges and the permittivity, and pydefect 0.10.1 for the correction", "known_error": "Twenty-four acceptors' levels were 0.26 eV from measured ones on average, and mostly too deep, and localised holes were up to 0.8 eV too deep; formation energies were 0.5 eV off for Schottky and Frenkel pairs, nearly all in halides, and a like calculation of neutral oxygen vacancies was 0.8 eV off."}, "notes": ["The remaining notes are on the crystal's structure and ground state.", "The gap in r²SCAN is typically 20 to 30% too narrow, by our tests."], "caution": "Some of these results are doubtful; see the notes after them.", "values": {"host_band_gap_eV": 4.93, "stable_charges": [0, -1], "further_charges_may_be_stable": true, "transition_levels": [{"charges": "0/-1", "above_valence_band_eV": 0.89, "below_conduction_band_eV": 4.04, "kind": "hole localised at the defect"}], "formation_energy_with_fermi_level_at_valence_band_top_eV": {"0": 2.12, "-1": 3.0}, "formation_energy_with_fermi_level_in_mid_gap_eV": 0.54, "growth_for_these_energies": {"favours_the_defect": "most", "chemical_potentials_from_elements_at_0_K_eV": {"Mg": -0.85, "Al": -2.23}, "in_equilibrium_with": ["N₂ gas at 1000 K and 1 bar", "solid GaN from the Materials Project", "solid Mg₃N₂ from the Materials Project"]}, "unpaired_electrons": {"0": 1, "-1": 0}, "capture_of_a_carrier": {"charge_before": 0, "captures": "electron", "zero_phonon_line_eV": 4.04, "relaxation_energy_eV": 0.61, "mean_phonon_energy_meV": 72, "huang_rhys_factor": 8.5, "classical_barrier_to_nonradiative_capture_eV": 4.77, "emission_peak_if_radiative_eV": 3.43, "emission_width_at_300_K_eV": 0.53}}, "structure": {"cell": {"a": 5.038, "b": 3.125, "c": 5.411, "beta": 90.04}, "sites": [["Ga", "1a", 0, 0, 0], ["Al", "1a", 0.4985, 0, 0.3346], ["Al", "1b", 0.4988, 0.5, 0.8313], ["Al", "1b", 0.9992, 0.5, 0.4989], ["N", "1a", 0.3888, 0, 0.9999], ["N", "1a", 0.8761, 0, 0.3403], ["N", "1b", 0.3768, 0.5, 0.4991], ["N", "1b", 0.8741, 0.5, 0.8255]], "relaxed_in": "r²SCAN", "starting_structure": "a calculated one from the Materials Project"}, "ground_state": {"method": "r²SCAN", "program": "our DFT code", "energy_above_hull_meV_per_atom": 4, "magnetic_order": "none"}, "notes_on_the_results": {"notes": ["Charges from +1 to −1 were calculated, in a supercell of 64 atoms whose images lie 9.7 Å apart. There, at one mean-value k-point, away from Γ, VASP relaxed eight defect structures with PBEsol, and then, with r²SCAN, the best at each charge that the defect held. A relaxation stops, often at its first step in the second functional, once it is predicted to gain under 4 meV more in the first or 8 meV in the second, and that gain is counted. One that runs out of steps may have up to 50 meV left. The size correction (after Kumagai and Oba) uses a static permittivity of 8.1 to 9.4 by axis. Of three sites it is on the one that is lowest at a charge of −1, by 0.07 and 0.19 eV in PBEsol. Its other charges were started only there, and on another site its levels may differ.", "Aligned by the mean electrostatic potential, HSE06's valence-band top lies 0.64 eV below r²SCAN's, and its conduction-band bottom 0.13 eV above r²SCAN's, whose gap is 4.16 eV with the supercell's settings. Unless it is said below, a deep level stays put while those edges move, so its depth changes by that edge's shift.", "At the level (0/−1) the hole is localised on a single N (one with 2 Al, 1 Ga and 1 Mg neighbours). Its energy is taken from the orbital that it empties, in the distorted cell with that orbital filled, since r²SCAN would spread it out, and moves with the valence-band top from r²SCAN to HSE06. It isn't known whether the defect can turn positive, since no starting structure put a second hole into the first one's distortion.", "At a charge of −1, it has 4 N at 2.03 Å, where Al had 4 N at 1.90 Å. At a charge of 0 the defect has the localised hole. 57% of its orbital is on one N. The N's 2 bonds to Al, of 1.84 Å, lengthen by 0.06 Å, its bond to Ga, of 1.92 Å, lengthens by 0.05 Å, and its bond to Mg, of 2.03 Å, lengthens by 0.13 Å.", "These energies put the crystal 4 meV per atom above its competing phases of other formulas, which is within the functional's error, so it is taken as level with them, which narrows the chemical potentials' range or fixes them.", "At a charge of 0 the defect can capture an electron from the conduction-band bottom, which frees 4.04 eV. The atoms then move, by 1.1 amu^½ Å in mass-weighted distance, and give 0.61 eV to phonons, so the emission peaks at 3.43 eV. Of that relaxation, 0.21 eV is the correction for the cell's size, mostly for the ions' polarisation beyond it. The motion and its forces are only those within the cell. By the forces that set off that motion, the phonons' mean energy is 72 meV, and so the Huang–Rhys factor is 8.5. That makes the band 0.50 eV wide at half its height in the cold, and 0.53 eV at 300 K. The two states' parabolas cross 4.8 eV up, which is the classical barrier to capture without light. Any error in HSE06's gap passes into these energies. Stiff modes rule the phonons' mean energy, so the Huang–Rhys factor is a lower bound. In our tests in GaN, this method's emission peaks were 0.15 to 0.9 eV too low.", "N₂ is taken as no richer than at 1000 K and 1 bar, and all else is at 0 K. With the Fermi level less than 1.92 eV below the conduction-band bottom its energy is below zero, so it would form until it had pushed the Fermi level back.", "Only the nearest neighbours are listed, so longer bonds may be left out. HSE06 often makes so wide a gap too narrow, by a few tenths of an eV or, in the widest, by over 2 eV, so levels may lie further from one edge or both than is given, and one just inside the true gap may be missed. The edges' error also passes into the formation energies of charged states, and of those with a shallow or localised carrier.", "Another form of this crystal is 3 meV per atom lower, so this one may be unstable to a distortion that this supercell can't hold."]}, "run_times": {"this_property": ["Our DFT code, r²SCAN single point (8 atoms, 108 k-points): 5 s on 4 vCPUs (AMD EPYC 9R45).", "Our DFT code, HSE06 single point with band energies (8 atoms, 72 k-points, bands at 2 k-points): 32 s on 16 vCPUs (Intel Xeon).", "Our DFT code, r²SCAN single point with band energies (8 atoms, 216 k-points, bands at 4 k-points): 9 s on 4 vCPUs (Intel Xeon Platinum 8375C).", "Our DFT code, r²SCAN DFPT Γ-point phonons, permittivity and Born charges with their ground state (8 atoms, 108 k-points, further k-points of its own for the field's response): 11 s on 16 vCPUs (Intel Xeon).", "pydefect, finite-size charge corrections, 10 runs: 2 s each on 4 vCPUs (Intel Xeon), summing to 20 s.", "Its runs, timed or not, include those on the perfect crystal, and any on an element, but not those behind its hull of competing phases."]}}